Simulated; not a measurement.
{"formula": "CaY3Pt2", "space_group": "Pmc2_1", "property": "optical response and colour of a metal", "method": {"name": "r²SCAN", "program": "dft", "known_error": "In our tests on 21 metals, its reflectance near 633 nm missed the measured one by 4 percentage points in the median, but by 19 to 28 in copper, TiN and AuAl₂, and in an earlier test by 38 in VN."}, "notes": ["The spectrum is that of independent particles, without local fields or spin–orbit coupling. The free electrons' damping isn't calculated, but taken as 0.1 eV. The transitions between bands are smeared by 0.1 eV, and their lifetimes, which would smooth peaks and dips, are left out.", "A reflectance is a flat surface's at normal incidence, and the colour is that of its mirror reflection in daylight. They and ε are means over polarisations. The film is free-standing and has that mean ε, and the sunlight is AM1.5G. The sphere is far smaller than the wavelength, and a value for a range is a mean over photon energy. The dip is the lowest clear local minimum from 390 to 750 nm, and its place is only rough.", "The lowest plasmon is taken as the first energy at which ε₁ rises through zero with an ε₂ under 2, or under 5 if that zero is sharp. The strongest peak of energy loss can lie far higher. Over 8 eV ε₁ often grazes zero, so the plasmon can be many eV wide, and another zero could have counted. Its energy hasn't been tested against measurement."], "structure": {"cell": {"a": 4.787, "b": 8.781, "c": 7.259}, "sites": [["Ca", "2a", 0, 0.083, 0], ["Y", "2a", 0, 0.3318, 0.3688], ["Y", "2b", 0.5, 0.1718, 0.6585], ["Y", "2b", 0.5, 0.4202, 0.0247], ["Pt", "2a", 0, 0.3523, 0.7603], ["Pt", "2b", 0.5, 0.1641, 0.2665]], "relaxed_in": "r²SCAN", "starting_structure": "a calculated one from the Alexandria database"}, "values": {"unscreened_plasma_energy_of_free_electrons_eV": 2.05, "least_unscreened_plasma_energy_over_polarisations_eV": 1.55, "polarisation_of_plasmon_and_onset": "along a", "lowest_plasmon_eV": 12.2, "interband_onset_eV": null, "reflectance_percent": {"450 nm": 37, "550 nm": 51, "633 nm": 56, "650 nm": 55}, "permittivity_at_633_nm": {"ε1": -2.9, "ε2": 18}, "dip_in_reflectance": {"wavelength_nm": 400, "reflectance_percent": 28}, "interband_ε2": {"0.5 eV": 61, "0.75 eV": 35, "1 eV": 22, "1.25 eV": 16, "1.5 eV": 16, "2 eV": 17, "3 eV": 6.1, "5 eV": 9.6}, "plasmonic_quality_−ε1/ε2_at_633_nm": 0.16, "colour_CIELAB": {"L*": 77, "a*": 1, "b*": 16, "C*": 16}, "sunlight_absorbed_by_an_opaque_piece_percent": 49, "daylight_through_a_10_nm_film_percent": 36, "width_of_hyperbolic_range_eV": 0.0, "absorption_of_a_small_sphere_in_water_um2_per_um3": {"400 to 700 nm": 24, "700 to 1350 nm": 7.2}, "mean_interband_ε2_from_800_to_2500_nm": 27}, "ground_state": {"method": "r²SCAN", "program": "dft", "energy_above_hull_meV_per_atom": 19, "magnetic_order": "none"}, "notes_on_the_results": {"notes": ["The free electrons' plasma energy is 2.05 eV (2.7 along a, 1.7 along b and 1.5 along c). The plasmon is given for light polarised along a, where the crystal conducts best. That polarisation's ε₁ first rises through zero at 1.23 eV, but with an ε₂ of 14 that is too damped to count as a plasmon. The lowest zero that is sharp, or has little loss, is the plasmon at 12.20 eV.", "Up to 8 eV, the mean ε₂ of the transitions between bands has local peaks of 20 at 1.8 eV, 9.1 at 3.5 eV and 9.7 at 5.0 eV. For light polarised along a, the ε₂ of the transitions between bands is already over 1 at 0.3 eV, the lowest energy that is looked at, so no onset is given. A clear window, in which it stays under 1 just above the plasmon, is looked for only where the plasmon lies under 5 eV.", "At 633 nm, by axis, ε is −7.4 + 17i along a, −1.9 + 17i along b and 0.67 + 22i along c. Depending on the polarisation, it reflects 61% along a, 53% along b and 54% along c, a contrast of 8 points.", "Between 0.5 and 5 eV, a small sphere of it in water absorbs with its most prominent peak at 2.73 eV, where its cross-section for each volume is 33 μm² per μm³ and ε is −0.37 + 4.9i for the polarisation that absorbs most. By 5 eV that cross-section has risen further, to 49. The sphere's plasmon needs ε₁ near −3.5 and a small ε₂.", "From 2.34 eV to 3.02 eV, ε₁ is negative for one polarisation and positive for another, and that is the widest of several such stretches. But to count as hyperbolic it has to be larger in size than ε₂ in both, and no such range is 0.05 eV wide. Within that stretch it comes nearest at 2.71 eV, where ε is −0.50 + 5.1i along a, 1.6 + 7.5i along b and −2.1 + 9.8i along c."]}, "run_times": {"this_property": ["r²SCAN single point with independent-particle optics (12 atoms, 200 k-points, 100-point k-mesh for the optics, 225 bands, k·p interpolation between the k-points): 3.5 min on 4 vCPUs (AMD EPYC)."]}}